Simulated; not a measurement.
{"formula": "DyCo2Ge2", "space_group": "I4/mmm", "property": "optical response and colour of a metal", "method": {"name": "r²SCAN", "program": "our DFT code", "known_error": "In our tests on 21 metals, its reflectance near 633 nm missed the measured one by 4 percentage points in the median, but by 19 to 28 in copper, TiN and AuAl₂, and in an earlier test by 38 in VN."}, "notes": ["The spectrum is that of independent particles, without local fields or spin–orbit coupling. The free electrons' damping isn't calculated, but taken as 0.1 eV. The transitions between bands are smeared by 0.1 eV, and their lifetimes, which would smooth peaks and dips, are left out.", "A reflectance is a flat surface's at normal incidence, and the colour is that of its mirror reflection in daylight. They and ε are means over polarisations. The film is free-standing and has that mean ε, and the sunlight is AM1.5G. The sphere is far smaller than the wavelength, and a value for a range is a mean over photon energy.", "These are the figures of the magnetic order that is given, and can change much with that order. The plasma energy and colour can be far off if the moments are false. Its magnetic order, with its orbitals, has less symmetry than the structure, and so adds to any difference between polarisations. Domains, or warmth, would average that part out. The 4f electrons of Dy are held in the core, so every transition from or to them is missing.", "The lowest plasmon is taken as the first energy at which ε₁ rises through zero with an ε₂ under 2, or under 5 if that zero is sharp. The strongest peak of energy loss can lie far higher. Over 8 eV ε₁ often grazes zero, so the plasmon can be many eV wide, and another zero could have counted. Its energy hasn't been tested against measurement.", "The remaining notes are on the crystal's structure and ground state.", "Dy is calculated as trivalent, with its 4f electrons held in the core, so their moment and levels are left out. Its PAW file is pslibrary's, regenerated with an added f projector that was set by agreement with VASP.", "r²SCAN can give a metal moments that are too large, or that the real one lacks, and can choose the wrong order."], "caution": "The crystal's structure or ground state is in some doubt; see the notes after the results.", "values": {"unscreened_plasma_energy_of_free_electrons_eV": 3.57, "polarisation_of_plasmon_and_onset": "along c", "lowest_plasmon_eV": 17.91, "interband_onset_eV": null, "reflectance_percent": {"450 nm": 43, "550 nm": 42, "633 nm": 45, "650 nm": 45}, "permittivity_at_633_nm": {"ε1": 2.1, "ε2": 14}, "interband_ε2": {"0.5 eV": 57, "0.75 eV": 30, "1 eV": 22, "1.25 eV": 18, "1.5 eV": 13, "2 eV": 13, "3 eV": 11, "5 eV": 9.1}, "colour_CIELAB": {"L*": 71, "a*": 2, "b*": 0, "C*": 2}, "sunlight_absorbed_by_an_opaque_piece_percent": 48, "daylight_through_a_10_nm_film_percent": 35, "width_of_hyperbolic_range_eV": null, "absorption_of_a_small_sphere_in_water_um2_per_um3": {"400 to 700 nm": 17, "700 to 1350 nm": 8.3}, "mean_interband_ε2_from_800_to_2500_nm": 25}, "structure": {"cell": {"a": 3.996, "c": 9.828}, "sites": [["Dy", "2a", 0, 0, 0], ["Co", "4d", 0, 0.5, 0.25], ["Ge", "4e", 0, 0, 0.3698]], "relaxed_in": "r²SCAN", "starting_structure": "a calculated one from the Materials Project"}, "ground_state": {"method": "r²SCAN", "program": "our DFT code", "energy_above_hull_meV_per_atom": 0, "magnetic_order_without_4f_moments": "antiferromagnetic"}, "notes_on_the_results": {"notes": ["The free electrons' plasma energy is 3.57 eV (3.2 across c and 4.3 along c). The plasmon is given for light polarised along c, where the crystal conducts best. That polarisation's ε₁ first rises through zero at 1.67 eV, but with an ε₂ of 9.1 that is too damped to count as a plasmon. The lowest zero that is sharp, or has little loss, is the plasmon at 17.91 eV.", "For light polarised along c, the ε₂ of the transitions between bands is already over 1 at 0.3 eV, the lowest energy that is looked at, so no onset is given. A clear window, in which it stays under 1 just above the plasmon, is looked for only where the plasmon lies under 5 eV.", "At 633 nm, by axis, ε is 2.2 + 15i across c and 1.8 + 10i along c. Depending on the polarisation, the reflectance runs from 40 to 50%, a contrast of 10 points.", "The absorption of a small sphere of it in water has no strong, clear peak between 0.5 and 5 eV, but rises to 41 μm² per μm³ by 5 eV. The sphere's plasmon needs ε₁ near −3.5 and a small ε₂.", "From 0.56 eV to 1.66 eV, ε₁ is negative for one polarisation and positive for another, and that is the widest of several such stretches. But to count as hyperbolic it has to be larger in size than ε₂ in both, and no such range is 0.05 eV wide. Within that stretch it comes nearest at 0.88 eV, where ε is −3.6 + 29i across c and −36 + 22i along c.", "The order of its spins splits polarisations that the structure makes alike, so its contrast between polarisations and any hyperbolic range may owe something to that order, and aren't given as values.", "The remaining notes are on the crystal's structure and ground state.", "In its magnetic order, a distortion strains the crystal by up to 1.1%, which is averaged out in the structure that is given."]}, "run_times": {"this_property": ["Our DFT code, r²SCAN single point with independent-particle optics (10 atoms, 600 k-points, 78 empty bands, spin-polarised): 57 min on 16 vCPUs (AMD EPYC)."]}}